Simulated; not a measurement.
{"formula": "CsPdAlF6", "space_group": "Pnma", "property": "altermagnetism and spin splitting", "method": {"name": "r²SCAN", "program": "dft", "known_error": "Its classing of a given order agreed with a second analysis for all 137 antiferromagnets in our tests, and r²SCAN overstated the largest splitting by 40% in the one metal that we set against photoemission (Yang et al., arXiv:2405.12575)."}, "notes": ["These values belong to the calculated collinear order, which may well not be the real one, and another order would have others.", "The remaining notes are on the crystal's structure and ground state.", "r²SCAN can choose the wrong magnetic order, or give one to a crystal that really has none."], "caution": "Some of these results are doubtful; see the notes after them.", "structure": {"cell": {"a": 7.562, "b": 7.18, "c": 10.208}, "sites": [["Cs", "4c", 0.0009, 0.25, 0.3578], ["Pd", "4c", 0.2491, 0.25, 0.7496], ["Al", "4a", 0, 0, 0], ["F", "4c", 0.0008, 0.25, 0.0222], ["F", "4c", 0.4989, 0.25, 0.8482], ["F", "8d", 0.1676, 0.0172, 0.8754], ["F", "8d", 0.1696, 0.518, 0.1231]], "relaxed_in": "r²SCAN", "starting_structure": "a calculated one from the Materials Project"}, "values": {"is_altermagnet": true, "largest_spin_moment_within_a_sphere_μB": 1.41, "wave_type": "d", "mean_splitting_in_the_top_1_eV_of_filled_states_eV": 0.003, "mean_splitting_in_the_bottom_1_eV_of_empty_states_eV": 0.003, "largest_splitting_in_those_filled_states_eV": 0.019, "is_clearly_below_other_sorts_of_order": false, "best_other_order_less_best_altermagnet_meV_per_magnetic_atom": 0.2}, "ground_state": {"method": "r²SCAN", "program": "dft", "energy_above_hull_meV_per_atom": 0, "magnetic_order": "antiferromagnetic"}, "notes_on_the_results": {"notes": ["In the calculated order, spins are opposed in all of the Pd–Pd pairs at 3.78 Å. The real crystal's pattern can be another.", "It is an altermagnet, of d-wave type. No translation or inversion takes one spin's atoms to the other's, but a twofold screw rotation does. So the two spins' bands are split, with a sign that changes across two surfaces through Γ. Of the orders that were searched, the best that isn't an altermagnet lies within 0.5 meV per Pd of it, which is too close to rank. That compares the best order of each sort on the structure and k-points of the search's rougher runs, and so leaves out what each gains by relaxing. An order that alternates from cell to cell is no altermagnet. For each of the 7 distinct ways to double the cell, the one that is most like this order was also run, with no atom moved from this order's own relaxed structure. The lowest of those, which alternates across the (001) planes, lies within 0.5 meV per Pd of it, which is too close to rank. The energy that is given for the best other order counts the lowest of the doubled cells too.", "The splittings leave out spin–orbit coupling, and are between each band and the same band of the other spin at its k-point. A mean splitting is over a mesh of 251 k-points that is skewed to keep off the planes where symmetry allows no splitting. The largest splitting found in the top 1 eV of the filled states is 0.019 eV, between −0.72 and −0.70 eV from the valence top, at a point near k = (0.2, 0.12, 0.29). Bands are paired in order of energy, which understates a splitting where they cross. Here k is in the reciprocal axes of the conventional cell.", "The remaining notes are on the crystal's structure and ground state.", "The crystal's structure is within 0.1 Å of space group Imma.", "Without a U, the gap in r²SCAN of a compound with moments on an open d shell can be several times too narrow."]}, "run_times": {"this_property": ["r²SCAN single point with band energies (36 atoms, 72 k-points, bands at 125 k-points, spin-polarised): 91 s on 16 vCPUs (AMD EPYC).", "r²SCAN single point, 8 runs (spin-polarised): from 19 s (36 atoms, 32 k-points) to 36 s (72 atoms, 16 k-points) on 16 vCPUs (AMD EPYC), summing to 3.9 min.", "Together these used 87 vCPU-minutes."]}}